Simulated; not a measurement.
{"formula": "K2NiTe2", "space_group": "Immm", "property": "electric field gradients and quadrupole couplings", "method": {"name": "r²SCAN+rVV10", "program": "our DFT code", "known_error": "In our tests on 74 crystals, 83 quadrupole couplings of various elements lay typically 10% from the measured ones, and within 25% four times in five, though small ones can be far off."}, "notes": ["The gradients are for atoms at rest. Vzz is the tensor's principal value of largest size. A coupling is the size of eQVzz/h, for the isotope's tabulated quadrupole moment Q (Stone, IAEA, INDC(NDS)-0833, 2021).", "Spin–orbit coupling is left out, which can move the gradients at and beside Te. In our tests it moved some heavy elements' by next to nothing, and Bi's in Bi₂Se₃ by over half.", "The gradient at Ni is less sure than the known error says. In our repeats of gradients over 0.3 × 10²¹ V/m² that passed our other checks, our DFT code's and VASP's sizes differed by over a quarter at 17 of 48 sites of Ni and 12 of 44 of Ir, against 4% of all others.", "The remaining notes are on the crystal's structure and ground state.", "Without spin–orbit coupling, a narrow gap in r²SCAN+rVV10 of a compound of Sb, Te, Hg or Tl can be too wide as well as too narrow."], "caution": "The crystal's structure or ground state is in some doubt; see the notes after the results.", "values": {"sites": {"K": {"Vzz_1e21_V_per_m2": 1.57, "asymmetry": 0.34, "Vzz_axis": "along a (towards a neighbouring K)", "isotope": "39K", "quadrupole_coupling_size_MHz": 2.29, "highest_NQR_line_MHz": 1.17}, "Ni": {"Vzz_1e21_V_per_m2": -11.9, "asymmetry": 0.02, "isotope": "61Ni", "quadrupole_coupling_size_MHz": 46.4, "highest_NQR_line_MHz": 23.2}, "Te": {"Vzz_1e21_V_per_m2": -22.5, "asymmetry": 0.0}}}, "structure": {"cell": {"a": 3.821, "b": 7.837, "c": 10.192}, "sites": [["K", "4i", 0, 0, 0.3013], ["Ni", "2b", 0, 0.5, 0.5], ["Te", "4g", 0, 0.2124, 0]], "relaxed_in": "r²SCAN+rVV10", "starting_structure": "a calculated one, made by putting other elements into a structure from the Materials Project or the Crystallography Open Database and relaxing it with the learned potential PET-OMat"}, "ground_state": {"method": "r²SCAN+rVV10", "program": "our DFT code", "energy_above_hull_meV_per_atom": 36, "magnetic_order": "none"}, "notes_on_the_results": {"notes": ["The remaining notes are on the crystal's structure and ground state.", "Learned potentials relaxed some other structures of this formula and put them higher, and DFT didn't calculate them, so one may still be lower."]}, "run_times": {"this_property": ["Our DFT code, r²SCAN+rVV10 single point with electric field gradients (5 atoms, 288 k-points): 16 s on 4 vCPUs (Intel Xeon)."]}}